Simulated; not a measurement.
{"series": "Permittivity and gap: anatase TiO₂ with 1 Zn for Ti and 2 M for Ti in 8 formula units, in the lowest arrangement found, stress-free", "what_changes": "M", "about": "These values are gathered from the members' own records, and the series may have further members that aren't given here. A pair of members is compared in the methods that have both. The methods disagree on it if two put it in opposite orders, each by more than any stated margin, and it's otherwise too close to tell if one is within that margin. Signs are counted likewise. A percentage is null where the mean size is within the margin. Agreement between methods doesn't show that they're right.", "quantities": [{"quantity": "1000 over the mean static permittivity", "methods_and_checks": ["DFT in VASP at 0 K, in small ordered cells, from structures that the learned potential PET-MAD proposed. Each functional has its own relaxations. A ferroelectric cell's permittivity is that of one frozen domain. So a dopant or strain that makes it more polar can lower it here, and yet raise it at room temperature, by bringing the Curie point nearer. No such permittivity has a check against measurements. Of the checks against measurements that bear on such cells, r²SCAN+rVV10 passed 1 and missed 3, as the members' records say. It missed the check of changes with doping and alloying. A doped cell is one arrangement in one shape of cell, either of which can decide the sign of a change."], "members": [{"member": "Sb", "note": "By formal charges, its ions' shifts give a polarisation in µC/cm² of 1.8 in r²SCAN+rVV10, 1.8 in PBEsol and 1.8 in the LDA.", "r²SCAN+rVV10": 37.8, "PBEsol": 35.1, "LDA": 40.5}, {"member": "Ta", "note": "As the cell repeats, its added Ta and Zn atoms form endless sheets of sites under 4 Å apart. By formal charges, its ions' shifts give a polarisation in µC/cm² of 2.1 in r²SCAN+rVV10, 2.2 in PBEsol and 2.1 in the LDA. Its own record lists a doubt.", "r²SCAN+rVV10": 18.6, "PBEsol": 14.8, "LDA": 22.8}], "agreement": {"margin": 0.5, "all methods": {"on_each_member's_sign": {"agree": 2, "disagree": 0}, "on_each_pair's_order": {"agree": 1, "disagree": 0}}, "PBEsol against r²SCAN+rVV10": {"on_each_member's_sign": {"agree": 2, "disagree": 0}, "on_each_pair's_order": {"agree": 1, "disagree": 0}, "mean_difference": -3.25, "mean_absolute_difference_as_percent_of_the_mean_size": 11.5, "mean_absolute_difference_in_changes_between_members_as_percent_of_their_mean_size": 5.7}, "LDA against r²SCAN+rVV10": {"on_each_member's_sign": {"agree": 2, "disagree": 0}, "on_each_pair's_order": {"agree": 1, "disagree": 0}, "mean_difference": 3.45, "mean_absolute_difference_as_percent_of_the_mean_size": 12.2, "mean_absolute_difference_in_changes_between_members_as_percent_of_their_mean_size": 7.8}}}, {"quantity": "the permittivity between fields of ±1 MV/cm along the most polarisable axis", "methods_and_checks": ["DFT in VASP at 0 K, in small ordered cells, from structures that the learned potential PET-MAD proposed. Each functional has its own relaxations. Of the checks against measurements that bear on such cells, r²SCAN+rVV10 passed none and missed 1, as the members' records say. A doped cell is one arrangement in one shape of cell, either of which can decide the sign of a change."], "members": [{"member": "Sb", "r²SCAN+rVV10": 30.2, "PBEsol": 32.5, "LDA": 27.5}, {"member": "Ta", "note": "As the cell repeats, its added Ta and Zn atoms form endless sheets of sites under 4 Å apart. Its own record lists a doubt.", "r²SCAN+rVV10": 64.4, "PBEsol": 73.7, "LDA": 54.9}], "agreement": {"margin": 1.6, "all methods": {"on_each_member's_sign": {"agree": 2, "disagree": 0}, "on_each_pair's_order": {"agree": 1, "disagree": 0}}, "PBEsol against r²SCAN+rVV10": {"on_each_member's_sign": {"agree": 2, "disagree": 0}, "on_each_pair's_order": {"agree": 1, "disagree": 0}, "mean_difference": 5.8, "mean_absolute_difference_as_percent_of_the_mean_size": 12.3, "mean_absolute_difference_in_changes_between_members_as_percent_of_their_mean_size": 20.5}, "LDA against r²SCAN+rVV10": {"on_each_member's_sign": {"agree": 2, "disagree": 0}, "on_each_pair's_order": {"agree": 1, "disagree": 0}, "mean_difference": -6.1, "mean_absolute_difference_as_percent_of_the_mean_size": 12.9, "mean_absolute_difference_in_changes_between_members_as_percent_of_their_mean_size": 19.9}}}, {"quantity": "the gap, in eV", "methods_and_checks": ["DFT in VASP at 0 K, in small ordered cells, from structures that the learned potential PET-MAD proposed. Each functional has its own relaxations, but for the hybrids and any G₀W₀, which are on the r²SCAN+rVV10 structures. Of the checks against measurements that bear on such cells, HSE06 passed 1 and missed none, as the members' records say. A doped cell is one arrangement in one shape of cell, either of which can decide the sign of a change."], "members": [{"member": "Sb", "r²SCAN+rVV10": 2.59, "PBEsol": 2.22, "LDA": 2.18, "HSE06": 3.83, "dielectric-dependent hybrid": 3.91}, {"member": "Ta", "note": "As the cell repeats, its added Ta and Zn atoms form endless sheets of sites under 4 Å apart. Its own record lists a doubt.", "r²SCAN+rVV10": 2.48, "PBEsol": 2.09, "LDA": 2.03, "HSE06": 3.64, "dielectric-dependent hybrid": 3.64}], "agreement": {"margin": 0.02, "all methods": {"on_each_member's_sign": {"agree": 2, "disagree": 0}, "on_each_pair's_order": {"agree": 1, "disagree": 0}}, "PBEsol against r²SCAN+rVV10": {"on_each_member's_sign": {"agree": 2, "disagree": 0}, "on_each_pair's_order": {"agree": 1, "disagree": 0}, "mean_difference": -0.38, "mean_absolute_difference_as_percent_of_the_mean_size": 15.0, "mean_absolute_difference_in_changes_between_members_as_percent_of_their_mean_size": 18.2}, "LDA against r²SCAN+rVV10": {"on_each_member's_sign": {"agree": 2, "disagree": 0}, "on_each_pair's_order": {"agree": 1, "disagree": 0}, "mean_difference": -0.43, "mean_absolute_difference_as_percent_of_the_mean_size": 17.0, "mean_absolute_difference_in_changes_between_members_as_percent_of_their_mean_size": 36.4}, "HSE06 against r²SCAN+rVV10": {"on_each_member's_sign": {"agree": 2, "disagree": 0}, "on_each_pair's_order": {"agree": 1, "disagree": 0}, "mean_difference": 1.2, "mean_absolute_difference_as_percent_of_the_mean_size": 47.3, "mean_absolute_difference_in_changes_between_members_as_percent_of_their_mean_size": 72.7}, "dielectric-dependent hybrid against r²SCAN+rVV10": {"on_each_member's_sign": {"agree": 2, "disagree": 0}, "on_each_pair's_order": {"agree": 1, "disagree": 0}, "mean_difference": 1.24, "mean_absolute_difference_as_percent_of_the_mean_size": 48.9, "mean_absolute_difference_in_changes_between_members_as_percent_of_their_mean_size": 145.5}}}]}